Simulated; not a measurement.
{"subject": "A step of wet etching: the Si–O bond of Si(OH)₃–OSi(OH)₃, attacked in water by two HF, with 3 further water molecules", "context": "The cluster is a free molecule that stands for one site of SiO₂, with no lattice to hold it. The etchant is met in concentrated HF. Clusters and etchants are crossed systematically, so this needn't be a workable etch, and one step's rate isn't a film's etch rate.", "cluster_smiles": "O[Si](O)(O)[O:2][Si:1](O)(O)O", "etchant_smiles": "[FH:3].F", "numbered_atoms": "1 is the centre, 2 leaves it, and 3 or an atom like it attacks. Protons on N, O, S and halogens are free to move, so the names are of the starting forms.", "total_charge": 0, "method": {"search": "A learned potential (OrbMol-v2), with a correction for the solvent that we fitted to DFT, searched at random for the complexes, intermediates and saddles, with protons passing directly or by way of the other molecules. It kept only paths on which the named etchant breaks the named bond, though a water may bind the centre too, and which leave the cluster's other bonds whole. So an attack by another of the molecules, on another bond or on a capping group may be faster. Most of that search ran on a quicker network that we taught to copy the potential, which then refined the lowest. All structures are closed shells, so no path by way of radicals, or of the solid's own electrons and holes, was searched.", "structures_and_vibrations": "B3LYP-D4 in PySCF, in a C-PCM continuum of water with SMD's radii (but at least 2 Å for metals), then converged the lowest candidates, followed each saddle downhill to both its ends by relaxations in short steps, and gave the vibrations, by differences of its forces. Its basis is def2-SVP on H to F, and def2-TZVP on heavier atoms without the main groups' f functions, with diffuse functions on N, chalcogens and halogens. Every structure, vibration and energy here is from DFT or beyond. ", "energies": "Final energies are single points by PySCF, in the def2-TZVPD basis with density fitting, in SMD's continuum of water at 25 °C, with SMD18's radii for Br and I and at least 2 Å for each metal. Elements past Kr have def2's scalar-relativistic core potentials, and there is no other relativity, no spin–orbit coupling and no counterpoise correction. The second continuum is C-PCM, with 1.2 times the van der Waals radii (1.32 Å for H, and at least 2.4 Å for metals) and no surface tensions. The values in a vacuum are on the same structures. There most ions with two or more negative charges don't bind their last electrons, which only the basis holds in. CCSD(T) is a composite estimate of its basis limit in a vacuum, with ωB97M-V's solvation energy added: Hartree–Fock in quadruple zeta, MP2's correlation extrapolated from triple and quadruple zeta (both by PySCF), and Psi4's DLPNO-CCSD(T) less its local MP2 in triple zeta, with its normal cut-offs, but for a tight one on pairs and looser ones on triples. The bases are jun-cc-pV(n+d)Z for H, B to F and Al to Cl, cc-pwCVnZ for the d block, and aug-cc-pwCVnZ less its highest diffuse shell for the heavier p block, with core potentials from Cu on. The d block's outer cores and the heavier p block's d shells are correlated, and other cores are frozen. On 14 small reactions of ours, the local approximation was 0.014 eV (0.6% of their mean size) from canonical CCSD(T) on average, and at most 0.04 eV (3%), and bound every complex a little too weakly. ωB97M-V was repeated in def2-QZVPPD, as a check of the basis. Psi4 repeated ωB97M-V as a second code, with PCMSolver's IEF-PCM on the same spheres, in the median of five tilings. It began from PySCF's orbitals in a small basis, and took from PySCF SMD's surface tensions and any core potentials' integrals.", "charges_and_bond_orders": "Charges, Wiberg's bond orders (both in intrinsic atomic orbitals) and frontier levels are ωB97M-V's in SMD. Atoms are numbered by their lines in that point's own structure, and angles are in degrees.", "free_energies": "A free energy adds to each method's energy the zero-point and thermal terms of a rigid rotor and harmonic oscillator, with Grimme's free-rotor entropy for soft modes, at 1 mol/L. Each state is the lowest arrangement that was found for it, with no symmetry number or entropy of conformers, so values are for one bond. Changes of conformer and of hydrogen bonds, the moves of protons away from an intermediate's centre or within the reactants' and products' complexes, and a metal's uptake of water are all taken to be fast.", "barriers_and_rates": "The barrier is the largest rise in free energy along the path, from the separate reactants, their complex, or any intermediate that is reached before that rise's top. B3LYP-D4, with estimated thermal terms, judges which minima off the path are so reached. But where such a minimum seemed deep enough to raise the barrier, and its way in lay within about 30 kJ/mol of that top, ωB97M-V at 25 °C settles it for all methods. Every method's barrier is along the path that is lowest by ωB97M-V, which needn't be its own lowest. Rates are Eyring's, with no tunnelling or recrossing. The continuum is that of pure water at 25 °C at every temperature, which is a rough stand-in for a hot or concentrated bath, and its own entropy is counted in the energy. Bringing molecules together costs a gas's entropy here, so a barrier from the separate reactants probably grows too fast with temperature, by roughly 15 kJ/mol in 100 K, and these rates give no reliable activation energy."}, "known_errors": "These calculations missed their check against measurements, in every method. On 31 measured rates of molecules in water, ωB97M-V's barriers are 13 kJ/mol (17%) off on average, which is over a hundredfold in rate. It orders 49 of 53 clearly different pairs of molecules' rates rightly, but its differences are about as far off as the measured ones are large. Against 19 etch rates of Si, Ge and their compounds, each taken as one site's barrier, it's 27 kJ/mol (30%) off, and orders only 16 of 21 clear pairs rightly, so it doesn't predict selectivities. Its 22 activation energies are 30 kJ/mol (51%) too low on average. No molecule tested an oxidation, fluoride's attack on Si, or any bond of Si or Ge but Si–O, and nothing tested HfO₂, ZrO₂, a low-k film or any III–V compound but AlN. For Si–O bonds, ωB97M-V's barriers are 13 kJ/mol (19%) too high on average for four methylsiloxanes with H₃O⁺ and OH⁻, but 30 (30%) too low against six etch rates of silica. In our own tests, three new searches in place of the one, with an earlier and less thorough way of following them up, moved 102 barriers by 4 kJ/mol (6%) on average, 13 of them by over 10, and by at most 26. Converging and vibrating the structures again in a triple-zeta basis on every atom moved 21 smaller cases' barriers by 1.2 kJ/mol (1.4%) on average, and by at most 4. The forces leave out the grid's response. Adding it, on a finer grid, moved 34 structures' free energies by 0.3 kJ/mol on average (0.4% of a typical barrier), and by at most 3.", "separate_reactants": {"about": "The zero of every level is the cluster alone at 1 mol/L, and the etchant together with its waters at 1 mol/L, each in the continuum. That leaves out the coming together of HF and HF from a dilute bath, whose free energy is +4 kJ/mol by ωB97M-V at 1 mol/L, from three waters round each.", "cluster": {"centre": "Si6", "centre's_charge": 1.98, "centre's_neighbours": [{"atoms": "Si6–O5", "group": "O(Si), which leaves", "length_ang": 1.624, "bond_order": 0.7, "charge": -1.03, "hydrogen_bonds_accepted": 0}, {"atoms": "Si6–O7", "group": "OH", "length_ang": 1.631, "bond_order": 0.75, "charge": -0.92, "hydrogen_bonds_accepted": 0, "angle_from_the_leaving_atom": 113}, {"atoms": "Si6–O8", "group": "OH", "length_ang": 1.633, "bond_order": 0.75, "charge": -0.92, "hydrogen_bonds_accepted": 0, "angle_from_the_leaving_atom": 106}, {"atoms": "Si6–O9", "group": "OH", "length_ang": 1.634, "bond_order": 0.76, "charge": -0.92, "hydrogen_bonds_accepted": 0, "angle_from_the_leaving_atom": 110}], "highest_filled_eV": -11.518, "lowest_empty_eV": 0.468}, "etchant_with_its_waters": {"molecules": "2 HF + 3 H₂O", "highest_filled_eV": -11.835}}, "mechanism": "associative: the centre takes a new group, and the bond breaks afterwards", "lowest_path_found": [{"point": "the reactants' complex", "molecules": "Si₂H₆O₇ + HF₂⁻ + H₃O⁺ + 2 H₂O", "free_energy_at_25_C_kJ_per_mol": {"PBE0-D3(BJ)": 13.5, "r²SCAN-D4": 7.9, "LC-ωPBE-D3(BJ)": 24.1, "ωB97M-V in C-PCM": 29.0}, "energy_without_thermal_terms_by_ωB97M-V_kJ_per_mol": -56.1, "centre": "Si6", "centre's_charge": 1.97, "centre's_neighbours": [{"atoms": "Si6–O5", "group": "O(Si), which leaves", "length_ang": 1.617, "bond_order": 0.72, "charge": -1.02, "hydrogen_bonds_accepted": 0}, {"atoms": "Si6–O7", "group": "OH", "length_ang": 1.627, "bond_order": 0.78, "charge": -0.9, "hydrogen_bonds_accepted": 0, "angle_from_the_leaving_atom": 111}, {"atoms": "Si6–O8", "group": "OH", "length_ang": 1.641, "bond_order": 0.73, "charge": -0.89, "hydrogen_bonds_accepted": 1, "angle_from_the_leaving_atom": 105}, {"atoms": "Si6–O9", "group": "OH", "length_ang": 1.636, "bond_order": 0.73, "charge": -0.89, "hydrogen_bonds_accepted": 1, "angle_from_the_leaving_atom": 112}]}, {"point": "saddle 1", "what": "Between the two ends of its descents, Si6–F11 forms.", "unstable_mode_per_cm": "168i", "that_mode_mostly_changes": ["Si6–F11"], "free_energy_at_25_C_kJ_per_mol": {"ωB97M-V": 50.6, "PBE0-D3(BJ)": 50.2, "r²SCAN-D4": 42.7, "LC-ωPBE-D3(BJ)": 56.2, "ωB97M-V in C-PCM": 57.0}, "energy_without_thermal_terms_by_ωB97M-V_kJ_per_mol": -32.3, "centre": "Si6", "centre's_charge": 1.92, "centre's_neighbours": [{"atoms": "Si6–O5", "group": "O(Si), which leaves", "length_ang": 1.638, "bond_order": 0.69, "charge": -1.02, "hydrogen_bonds_accepted": 0}, {"atoms": "Si6–O7", "group": "OH", "length_ang": 1.643, "bond_order": 0.76, "charge": -0.91, "hydrogen_bonds_accepted": 0, "angle_from_the_leaving_atom": 116}, {"atoms": "Si6–O8", "group": "OH", "length_ang": 1.658, "bond_order": 0.71, "charge": -0.89, "hydrogen_bonds_accepted": 1, "angle_from_the_leaving_atom": 115}, {"atoms": "Si6–O9", "group": "OH", "length_ang": 1.704, "bond_order": 0.61, "charge": -0.87, "hydrogen_bonds_accepted": 1, "angle_from_the_leaving_atom": 101}, {"atoms": "Si6–F11", "group": "F", "length_ang": 2.138, "bond_order": 0.24, "charge": -0.61, "hydrogen_bonds_accepted": 1, "angle_from_the_leaving_atom": 86}]}, {"point": "intermediate 1", "what": "an adduct", "molecules": "Si₂H₆O₇F⁻ + HF + H₃O⁺ + 2 H₂O", "free_energy_at_25_C_kJ_per_mol": {"ωB97M-V": 33.9, "PBE0-D3(BJ)": 33.0, "r²SCAN-D4": 24.9, "LC-ωPBE-D3(BJ)": 36.9, "ωB97M-V in C-PCM": 35.7}, "energy_without_thermal_terms_by_ωB97M-V_kJ_per_mol": -49.9, "centre": "Si6", "centre's_charge": 1.92, "centre's_neighbours": [{"atoms": "Si6–O5", "group": "O(Si), which leaves", "length_ang": 1.717, "bond_order": 0.55, "charge": -1.05, "hydrogen_bonds_accepted": 0}, {"atoms": "Si6–O7", "group": "OH", "length_ang": 1.684, "bond_order": 0.69, "charge": -0.9, "hydrogen_bonds_accepted": 1, "angle_from_the_leaving_atom": 91}, {"atoms": "Si6–O8", "group": "OH", "length_ang": 1.705, "bond_order": 0.62, "charge": -0.84, "hydrogen_bonds_accepted": 1, "angle_from_the_leaving_atom": 90}, {"atoms": "Si6–O9", "group": "OH", "length_ang": 1.688, "bond_order": 0.67, "charge": -0.88, "hydrogen_bonds_accepted": 1, "angle_from_the_leaving_atom": 90}, {"atoms": "Si6–F11", "group": "F", "length_ang": 1.737, "bond_order": 0.49, "charge": -0.66, "hydrogen_bonds_accepted": 0, "angle_from_the_leaving_atom": 178}]}, {"point": "saddle 2", "what": "Between the two ends of its descents, Si6–O5 breaks, H22 moves from F11 to O5 and H23 moves from O12 to F11.", "unstable_mode_per_cm": "140i", "that_mode_mostly_changes": ["O5–Si6"], "free_energy_at_25_C_kJ_per_mol": {"ωB97M-V": 41.7, "PBE0-D3(BJ)": 44.6, "r²SCAN-D4": 34.9, "LC-ωPBE-D3(BJ)": 48.8, "ωB97M-V in C-PCM": 43.5}, "energy_without_thermal_terms_by_ωB97M-V_kJ_per_mol": -37.8, "centre": "Si6", "centre's_charge": 1.97, "centre's_neighbours": [{"atoms": "Si6–O5", "group": "OH(Si), which leaves", "length_ang": 2.257, "bond_order": 0.2, "charge": -0.89, "hydrogen_bonds_accepted": 0}, {"atoms": "Si6–O7", "group": "OH", "length_ang": 1.654, "bond_order": 0.71, "charge": -0.88, "hydrogen_bonds_accepted": 1, "angle_from_the_leaving_atom": 81}, {"atoms": "Si6–O8", "group": "OH", "length_ang": 1.636, "bond_order": 0.76, "charge": -0.91, "hydrogen_bonds_accepted": 0, "angle_from_the_leaving_atom": 83}, {"atoms": "Si6–O9", "group": "OH", "length_ang": 1.645, "bond_order": 0.72, "charge": -0.89, "hydrogen_bonds_accepted": 1, "angle_from_the_leaving_atom": 80}, {"atoms": "Si6–F10", "group": "F", "length_ang": 1.645, "bond_order": 0.57, "charge": -0.61, "hydrogen_bonds_accepted": 0, "angle_from_the_leaving_atom": 180}], "other_changing_bonds": [{"atoms": "O5–H22", "length_ang": 1.024, "bond_order": 0.65}, {"atoms": "F11–H22", "length_ang": 1.465, "bond_order": 0.18}, {"atoms": "F11–H23", "length_ang": 1.275, "bond_order": 0.3}, {"atoms": "O12–H23", "length_ang": 1.103, "bond_order": 0.53}]}, {"point": "the products' complex", "molecules": "SiH₄O₄ + SiH₃O₃F + HF + 3 H₂O", "free_energy_at_25_C_kJ_per_mol": {"ωB97M-V": 9.0, "PBE0-D3(BJ)": 4.2, "r²SCAN-D4": -0.8, "LC-ωPBE-D3(BJ)": 15.0, "ωB97M-V in C-PCM": 9.1}, "energy_without_thermal_terms_by_ωB97M-V_kJ_per_mol": -64.3, "centre": "Si6", "centre's_charge": 2.0, "centre's_neighbours": [{"atoms": "Si6–O5", "group": "OH(Si), which leaves", "length_ang": 3.815, "bond_order": 0, "charge": -0.93, "hydrogen_bonds_accepted": 0}, {"atoms": "Si6–O7", "group": "OH", "length_ang": 1.628, "bond_order": 0.76, "charge": -0.92, "hydrogen_bonds_accepted": 0}, {"atoms": "Si6–O8", "group": "OH", "length_ang": 1.622, "bond_order": 0.76, "charge": -0.91, "hydrogen_bonds_accepted": 1}, {"atoms": "Si6–O9", "group": "OH", "length_ang": 1.616, "bond_order": 0.8, "charge": -0.93, "hydrogen_bonds_accepted": 0}, {"atoms": "Si6–F11", "group": "F", "length_ang": 1.61, "bond_order": 0.62, "charge": -0.59, "hydrogen_bonds_accepted": 0}]}], "barrier": {"at_25_C_kJ_per_mol": {"ωB97M-V": 50.6, "PBE0-D3(BJ)": 50.2, "r²SCAN-D4": 42.7, "LC-ωPBE-D3(BJ)": 56.2, "ωB97M-V in C-PCM": 57.0}, "range_over_the_methods_kJ_per_mol": 14.3, "that_range_as_percent_of_ωB97M-V's_barrier": 28, "by_ωB97M-V_it_runs": "from the separate reactants to saddle 1", "its_parts_by_ωB97M-V_kJ_per_mol": {"energy_in_a_vacuum": -24.0, "the_continuum": -8.3, "zero_point_energy": 19.5, "thermal_enthalpy": -6.3, "minus_T_times_entropy": 69.7}, "the_same_rise_by_the_structures'_B3LYP-D4_kJ_per_mol": 44.5, "the_same_rise_in_repeats_kJ_per_mol": {"ωB97M-V/def2-QZVPPD": 53.4, "ωB97M-V by Psi4": 51.3}}, "rates": [{"celsius": 25, "barrier_by_ωB97M-V_kJ_per_mol": 50.6, "log10_of_the_rate_per_second_with_1_mol_per_L_of_etchant_with_its_parts_together": {"ωB97M-V": 3.9, "PBE0-D3(BJ)": 4.0, "r²SCAN-D4": 5.3, "LC-ωPBE-D3(BJ)": 3.0, "ωB97M-V in C-PCM": 2.8}}, {"celsius": 80, "barrier_by_ωB97M-V_kJ_per_mol": 63.4, "log10_of_the_rate_per_second_with_1_mol_per_L_of_etchant_with_its_parts_together": {"ωB97M-V": 3.5, "PBE0-D3(BJ)": 3.5, "r²SCAN-D4": 4.7, "LC-ωPBE-D3(BJ)": 2.7, "ωB97M-V in C-PCM": 2.5}}], "another_path": {"mechanism": "associative: the centre takes a new group, and the bond breaks afterwards", "points": ["the reactants' complex", {"point": "saddle 3", "what": "Between the two ends of its descents, Si6–F11 forms, H22 moves from F11 to F10 and H23 moves from O14 to O9.", "unstable_mode_per_cm": "199i", "that_mode_mostly_changes": ["Si6–F11"], "free_energy_at_25_C_kJ_per_mol": {"ωB97M-V": 53.3, "PBE0-D3(BJ)": 51.1, "r²SCAN-D4": 43.4, "LC-ωPBE-D3(BJ)": 55.4, "ωB97M-V in C-PCM": 53.6}, "energy_without_thermal_terms_by_ωB97M-V_kJ_per_mol": -14.1, "centre": "Si6", "centre's_charge": 1.94, "centre's_neighbours": [{"atoms": "Si6–O5", "group": "O(Si), which leaves", "length_ang": 1.622, "bond_order": 0.7, "charge": -1.02, "hydrogen_bonds_accepted": 0}, {"atoms": "Si6–O7", "group": "OH", "length_ang": 1.63, "bond_order": 0.77, "charge": -0.9, "hydrogen_bonds_accepted": 0, "angle_from_the_leaving_atom": 116}, {"atoms": "Si6–O8", "group": "OH", "length_ang": 1.627, "bond_order": 0.78, "charge": -0.9, "hydrogen_bonds_accepted": 0, "angle_from_the_leaving_atom": 115}, {"atoms": "Si6–O9", "group": "OH₂", "length_ang": 1.724, "bond_order": 0.55, "charge": -0.75, "hydrogen_bonds_accepted": 0, "angle_from_the_leaving_atom": 102}, {"atoms": "Si6–F11", "group": "F", "length_ang": 2.318, "bond_order": 0.17, "charge": -0.62, "hydrogen_bonds_accepted": 1, "angle_from_the_leaving_atom": 84}], "other_changing_bonds": [{"atoms": "O9–H23", "length_ang": 1.076, "bond_order": 0.56}, {"atoms": "F10–H22", "length_ang": 1.081, "bond_order": 0.47}, {"atoms": "F11–H22", "length_ang": 1.214, "bond_order": 0.34}, {"atoms": "O14–H23", "length_ang": 1.397, "bond_order": 0.27}]}, {"point": "intermediate 2", "what": "an adduct", "molecules": "Si₂H₇O₇F + F⁻ + H₃O⁺ + 2 H₂O", "free_energy_at_25_C_kJ_per_mol": {"ωB97M-V": 21.4, "PBE0-D3(BJ)": 20.8, "r²SCAN-D4": 12.1, "LC-ωPBE-D3(BJ)": 24.7, "ωB97M-V in C-PCM": 26.4}, "energy_without_thermal_terms_by_ωB97M-V_kJ_per_mol": -61.9, "centre": "Si6", "centre's_charge": 1.95, "centre's_neighbours": [{"atoms": "Si6–O5", "group": "O(Si), which leaves", "length_ang": 1.642, "bond_order": 0.67, "charge": -1.02, "hydrogen_bonds_accepted": 0}, {"atoms": "Si6–O7", "group": "OH₂", "length_ang": 1.956, "bond_order": 0.36, "charge": -0.71, "hydrogen_bonds_accepted": 0, "angle_from_the_leaving_atom": 85}, {"atoms": "Si6–O8", "group": "OH", "length_ang": 1.652, "bond_order": 0.74, "charge": -0.91, "hydrogen_bonds_accepted": 0, "angle_from_the_leaving_atom": 119}, {"atoms": "Si6–O9", "group": "OH", "length_ang": 1.672, "bond_order": 0.69, "charge": -0.88, "hydrogen_bonds_accepted": 1, "angle_from_the_leaving_atom": 120}, {"atoms": "Si6–F10", "group": "F", "length_ang": 1.682, "bond_order": 0.53, "charge": -0.63, "hydrogen_bonds_accepted": 0, "angle_from_the_leaving_atom": 95}]}, {"point": "saddle 4", "what": "Between the two ends of its descents, H22 moves from O8 to O13.", "unstable_mode_per_cm": "181i", "that_mode_mostly_changes": ["O13–H22", "O8–H22"], "free_energy_at_25_C_kJ_per_mol": {"ωB97M-V": 34.9, "PBE0-D3(BJ)": 33.2, "r²SCAN-D4": 22.5, "LC-ωPBE-D3(BJ)": 36.5, "ωB97M-V in C-PCM": 37.5}, "energy_without_thermal_terms_by_ωB97M-V_kJ_per_mol": -42.2, "centre": "Si6", "centre's_charge": 1.94, "centre's_neighbours": [{"atoms": "Si6–O5", "group": "O(Si), which leaves", "length_ang": 1.703, "bond_order": 0.57, "charge": -1.04, "hydrogen_bonds_accepted": 0}, {"atoms": "Si6–O7", "group": "OH", "length_ang": 1.667, "bond_order": 0.73, "charge": -0.91, "hydrogen_bonds_accepted": 0, "angle_from_the_leaving_atom": 93}, {"atoms": "Si6–O8", "group": "OH₂", "length_ang": 1.747, "bond_order": 0.54, "charge": -0.74, "hydrogen_bonds_accepted": 0, "angle_from_the_leaving_atom": 88}, {"atoms": "Si6–O9", "group": "OH", "length_ang": 1.682, "bond_order": 0.67, "charge": -0.87, "hydrogen_bonds_accepted": 1, "angle_from_the_leaving_atom": 92}, {"atoms": "Si6–F11", "group": "F", "length_ang": 1.732, "bond_order": 0.49, "charge": -0.66, "hydrogen_bonds_accepted": 0, "angle_from_the_leaving_atom": 173}], "other_changing_bonds": [{"atoms": "O8–H22", "length_ang": 1.146, "bond_order": 0.47}, {"atoms": "O13–H22", "length_ang": 1.273, "bond_order": 0.36}]}, "intermediate 1", "saddle 2", "the products' complex"], "barrier_at_25_C_kJ_per_mol": {"ωB97M-V": 53.3, "PBE0-D3(BJ)": 51.1, "r²SCAN-D4": 43.4, "LC-ωPBE-D3(BJ)": 55.4, "ωB97M-V in C-PCM": 53.6}}, "net_reaction": {"about": "That bond's reaction with the neutral reagent, between separate molecules in the continuum with no explicit water, each at 1 mol/L but for water, which is pure. Against eight measured equilibria, ωB97M-V's net reactions are 28 kJ/mol (109%) too favourable for the four in which HF replaces a borate's OH, and 6 (47%) off on average for the rest. Against the NBS tables (Wagman et al., J. Phys. Chem. Ref. Data 11, Suppl. 2, 1982), ωB97M-V in SMD hydrates a lone HF 14 kJ/mol (43%) too weakly, and a water 4 kJ/mol (16%) too strongly, which by itself makes the side with HF too high.", "smiles": "F + O[Si](O)(O)O[Si](O)(O)O >> O[Si](O)(O)F + O[Si](O)(O)O", "free_energy_at_25_C_kJ_per_mol": {"ωB97M-V": -34.1, "PBE0-D3(BJ)": -32.7, "r²SCAN-D4": -37.0, "LC-ωPBE-D3(BJ)": -31.2, "CCSD(T)": -33.4, "ωB97M-V in C-PCM": -30.8}, "energy_without_thermal_terms_by_ωB97M-V_kJ_per_mol": -21.6}, "other_saddles_or_held_points": {"about": "These are the structures' own B3LYP-D4 energies, with no thermal terms, above the reactants' complex. None is on the paths above.", "list": [{"between": ["intermediate 1", "an adduct"], "is_a_saddle": true, "energy_kJ_per_mol": 42.6, "changing_bonds_ang": ["O–H 1.24", "O–H 1.18"]}]}, "starts_in_the_search": 10164, "series": ["Si–OSi(OH)₃, with OH or F on the centre, in which what changes is the number of F groups on the centre", "Si(OH)–OSi(OH)₃, with OH or OSi(OH)₃ on the centre, in which what changes is the number of OSi(OH)₃ groups on the centre", "Si(OH)₃ bound to another Si through O, in which what changes is the group that leaves", "Si(OH)₃ bound to a glass's dopant through O, in which what changes is the group that leaves", "Si–OSi(OH)₃, with OH or CH₃ on the centre, in which what changes is the number of CH₃ groups on the centre", "M(OH)₃–OM(OH)₃, in which what changes is the element M", "M(OH)₃–OSi(OH)₃, in which what changes is the element M", "Si(OH)₃–OSi(OH)₃ with each etchant"], "structures_ang": {"the separate cluster": ["O -1.557 0.473 2.389", "Si -0.546 -0.387 1.442", "O -1.241 -1.705 0.764", "O 0.661 -0.760 2.476", "O -0.027 0.503 0.187", "Si 0.542 0.548 -1.333", "O -0.601 0.223 -2.450", "O 1.672 -0.627 -1.416", "O 1.112 2.045 -1.658", "H -2.380 0.815 2.008", "H -1.608 -2.391 1.341", "H 1.400 -1.299 2.157", "H -1.300 0.872 -2.620", "H 2.145 -0.771 -2.250", "H 1.728 2.463 -1.038"], "the reactants' complex": ["O -0.231 -0.424 1.970", "Si 1.152 -1.042 1.343", "O 1.572 -2.472 2.012", "O 2.347 0.025 1.600", "O 0.948 -1.380 -0.237", "Si 0.278 -1.131 -1.687", "O 1.256 -1.635 -2.886", "O -1.160 -1.919 -1.635", "O -0.043 0.451 -1.953", "F 2.002 2.439 0.571", "F 1.895 2.154 -1.703", "O -2.557 -0.822 0.544", "O -0.497 2.317 1.509", "O -1.904 1.545 -0.403", "H -1.100 -0.673 1.574", "H 1.731 -2.515 2.967", "H 2.255 0.945 1.243", "H 1.657 -2.517 -2.842", "H -1.682 -2.010 -2.447", "H 0.708 1.107 -1.932", "H -2.297 -1.397 -0.209", "H 1.960 2.305 -0.630", "H -1.240 1.198 -1.075", "H -3.418 -1.137 0.858", "H 0.410 2.504 1.161", "H -1.314 1.946 0.392", "H -0.404 1.426 1.916", "H -2.326 0.711 -0.020"], "saddle 1": ["O 2.807 0.659 1.504", "Si 1.351 0.835 0.794", "O 1.429 2.211 -0.113", "O 0.215 0.931 1.960", "O 1.018 -0.346 -0.259", "Si 0.175 -1.694 -0.653", "O 0.990 -2.829 -1.515", "O -1.130 -2.026 0.316", "O -0.781 -1.108 -1.936", "F 2.976 -1.920 2.289", "F 1.194 -2.632 0.976", "O -2.336 0.363 1.042", "O -0.613 2.918 -1.810", "O -2.213 0.975 -1.493", "H 2.996 -0.218 1.902", "H 1.770 3.016 0.305", "H -0.733 0.828 1.712", "H 1.628 -3.341 -0.995", "H -0.878 -2.448 1.152", "H -0.332 -1.027 -2.791", "H -2.120 -0.588 0.894", "H 2.191 -2.248 1.705", "H -1.657 0.144 -1.739", "H -3.138 0.387 1.588", "H -0.978 3.766 -1.512", "H -1.589 1.797 -1.616", "H 0.144 2.726 -1.203", "H -2.386 0.870 -0.503"], "intermediate 1": ["O -3.009 0.537 0.001", "Si -1.685 0.835 -0.904", "O -1.884 2.295 -1.626", "O -1.531 -0.348 -2.067", "O -0.317 0.778 -0.083", "Si 1.157 1.611 0.200", "O 0.494 3.060 -0.347", "O 1.947 0.584 -0.908", "O 1.092 1.146 1.822", "F -2.456 -1.010 2.118", "F 2.673 2.406 0.492", "O 0.658 -2.978 0.352", "O 0.822 -1.477 -1.784", "O -0.101 -1.200 2.362", "H -2.885 -0.068 0.771", "H -1.153 2.899 -1.373", "H -2.312 -0.752 -2.473", "H 1.107 3.809 -0.349", "H 2.899 0.721 -1.018", "H 1.865 1.401 2.346", "H -0.017 -3.674 0.277", "H 1.343 -0.632 -1.443", "H 0.217 -1.825 1.669", "H 1.487 -3.449 0.540", "H -0.113 -1.154 -1.978", "H 0.756 -2.105 -0.991", "H -1.397 -1.086 2.224", "H 0.341 -0.325 2.172"], "saddle 2": ["O -1.572 -0.396 2.608", "Si -0.295 -0.316 1.594", "O 0.825 -1.396 2.124", "O 0.424 1.140 1.640", "O -0.780 -0.689 0.065", "Si -2.472 0.287 -1.066", "O -1.204 0.837 -1.974", "O -2.960 -1.262 -1.268", "O -2.676 0.995 0.405", "F -3.705 0.991 -1.896", "F 0.845 -1.850 -1.420", "O 2.625 -0.305 -1.123", "O 3.425 -0.934 1.274", "O 1.098 1.834 -0.899", "H -2.353 0.067 2.255", "H 0.576 -2.325 2.245", "H 0.718 1.521 0.776", "H -1.455 1.301 -2.789", "H -2.437 -1.937 -0.811", "H -3.404 1.632 0.474", "H 2.995 -0.496 -0.196", "H -0.132 -1.185 -0.553", "H 1.827 -1.047 -1.292", "H 2.148 0.578 -1.068", "H 2.554 -1.133 1.689", "H 3.791 -0.197 1.789", "H 1.327 2.718 -1.225", "H 0.266 1.564 -1.360"], "the products' complex": ["O -1.541 1.341 -0.433", "Si -1.404 0.207 -1.606", "O -2.222 0.824 -2.878", "O -2.017 -1.232 -1.083", "O 0.133 -0.050 -2.049", "Si 1.945 2.036 0.582", "O 2.850 1.940 -0.768", "O 1.819 0.542 1.202", "O 0.544 2.817 0.389", "F -2.257 0.674 1.987", "F 2.734 2.913 1.677", "O -0.473 -2.648 0.737", "O 1.705 -1.531 -0.414", "O -0.330 -0.598 2.493", "H -1.891 1.087 0.461", "H -2.162 0.375 -3.734", "H -2.961 -1.289 -0.864", "H 2.803 2.647 -1.430", "H 1.890 -0.249 0.592", "H -0.236 2.320 0.029", "H -1.121 -2.299 0.083", "H 0.737 -0.615 -1.504", "H -0.391 -1.422 1.941", "H -0.730 -3.563 0.926", "H 2.455 -2.068 -0.713", "H 1.050 -2.142 0.005", "H -1.377 0.092 2.240", "H 0.449 -0.110 2.130"], "saddle 3": ["O 2.345 0.494 2.130", "Si 1.256 0.843 0.981", "O 1.923 1.208 -0.475", "O 0.400 2.170 1.430", "O 0.284 -0.420 0.720", "Si -0.333 -1.651 -0.138", "O 0.726 -2.515 -1.027", "O -1.689 -2.306 0.479", "O -1.080 -0.835 -1.459", "F 2.313 -2.059 2.774", "F 0.600 -2.956 1.536", "O 0.548 0.581 -2.803", "O -1.842 2.906 -0.079", "O -2.977 0.691 -1.040", "H 2.417 -0.454 2.411", "H 2.544 1.950 -0.543", "H 0.162 2.276 2.365", "H 1.303 -3.100 -0.512", "H -1.556 -2.831 1.283", "H -0.441 -0.303 -2.076", "H 1.104 0.079 -3.421", "H 1.504 -2.484 2.196", "H -1.928 -0.203 -1.263", "H 1.151 0.879 -2.084", "H -1.532 3.475 -0.800", "H -2.578 1.527 -0.659", "H -1.036 2.688 0.440", "H -3.586 0.350 -0.365"], "intermediate 2": ["O -1.456 2.730 0.392", "Si -1.440 1.224 0.985", "O -2.288 0.162 0.031", "O -2.133 1.364 2.458", "O 0.049 0.604 0.991", "Si 1.105 -0.503 1.589", "O 2.087 -0.230 -0.080", "O 2.444 0.024 2.401", "O 0.995 -2.100 1.107", "F 0.261 -0.772 3.019", "F 0.935 0.617 -2.136", "O -1.015 -0.825 -2.075", "O 0.003 3.067 -1.809", "O 0.080 -2.990 -1.295", "H -0.919 2.905 -0.433", "H -3.233 0.323 -0.117", "H -2.198 0.576 3.017", "H 1.602 0.122 -0.906", "H 3.178 0.330 1.850", "H 0.593 -2.677 1.776", "H 0.411 2.175 -1.960", "H 2.665 -0.955 -0.369", "H -0.632 -1.738 -1.783", "H -0.182 -0.182 -2.151", "H 0.750 3.669 -1.668", "H -1.559 -0.482 -1.305", "H -0.537 -3.717 -1.118", "H 0.437 -2.719 -0.411"], "saddle 4": ["O -2.495 1.131 0.576", "Si -1.638 0.584 -0.704", "O -2.100 1.477 -2.000", "O -1.954 -1.028 -0.940", "O -0.050 0.652 -0.558", "Si 1.271 1.614 -0.079", "O 0.630 2.997 -0.755", "O 2.291 0.553 -1.021", "O 1.047 1.239 1.545", "F -2.257 -0.473 2.725", "F 2.737 2.451 0.307", "O 0.001 -2.581 0.093", "O 1.833 -1.741 -1.630", "O 0.009 -1.070 2.377", "H -2.474 0.588 1.398", "H -3.044 1.645 -2.134", "H -2.878 -1.318 -0.973", "H 1.198 3.776 -0.669", "H 3.249 0.704 -0.971", "H 1.715 1.612 2.139", "H -0.808 -2.165 -0.297", "H 2.043 -0.524 -1.324", "H 0.053 -1.686 1.602", "H -0.177 -3.533 0.150", "H 1.434 -1.790 -2.515", "H 1.155 -2.123 -0.995", "H -1.232 -0.768 2.582", "H 0.442 -0.224 2.069"]}, "run_times": ["search by a learned potential (OrbMol-v2) plus a model of solvation (28 atoms): 779 s on 32 vCPUs (AMD EPYC).", "convergence of saddles, with the descents to their ends, by B3LYP-D4 in C-PCM water, in PySCF, 6 runs (28 atoms): 263 to 1,112 s each on 16 vCPUs (AMD EPYC, Intel Xeon).", "relaxation of the lowest candidates by B3LYP-D4 in C-PCM water, in PySCF, 6 runs (28 atoms): 218 to 502 s each on 16 vCPUs (AMD EPYC, Intel Xeon).", "vibrations by B3LYP-D4 in C-PCM water, in PySCF, 9 runs (28 atoms): 510 to 1,097 s each on 32 vCPUs (AMD EPYC, Intel Xeon).", "def2-TZVPD single points in PySCF, in four functionals in SMD water, and in ωB97M-V also in C-PCM and a vacuum, 11 runs (28 atoms): 573 to 811 s each on 8 vCPUs (AMD EPYC, Intel Xeon).", "search by a learned potential (OrbMol-v2) plus a model of solvation, 3 runs (13 to 15 atoms): 152 to 165 s each on 16 vCPUs (AMD EPYC).", "relaxation of the lowest candidates by B3LYP-D4 in C-PCM water, in PySCF (15 atoms): 308 s on 8 vCPUs (Intel Xeon).", "vibrations by B3LYP-D4 in C-PCM water, in PySCF (15 atoms): 172 s on 16 vCPUs (AMD EPYC).", "relaxation of the lowest candidates by B3LYP-D4 in C-PCM water, in PySCF, 5 runs (2 to 13 atoms): 12 to 132 s each on 4 vCPUs (AMD EPYC).", "vibrations by B3LYP-D4 in C-PCM water, in PySCF, 5 runs (2 to 13 atoms): 7 to 180 s each on 4 vCPUs (AMD EPYC).", "def2-TZVPD single points in PySCF, in four functionals in SMD water, and in ωB97M-V also in C-PCM and a vacuum, 6 runs (2 to 15 atoms): 11 to 320 s each on 4 vCPUs (AMD EPYC, Intel Xeon).", "search by a learned potential (OrbMol-v2) plus a model of solvation, 3 runs (2 to 9 atoms): 11 to 208 s each on 4 vCPUs (AMD EPYC).", "ωB97M-V/def2-QZVPPD single point in SMD water, in PySCF, 8 runs (28 atoms): 292 to 413 s each on 16 vCPUs (AMD EPYC, Intel Xeon).", "ωB97M-V/def2-QZVPPD single point in SMD water, in PySCF (15 atoms): 96 s on 8 vCPUs (AMD EPYC).", "ωB97M-V/def2-QZVPPD single point in SMD water, in PySCF (13 atoms): 82 s on 4 vCPUs (Intel Xeon)."]}